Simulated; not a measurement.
{"formula": "Ca2B6O11", "space_group": "P2_1/c", "property": "point defect", "of": {"defect": "O vacancy", "site": ["O", "4e", 0.0709, 0.1988, 0.1543]}, "method": {"name": "r²SCAN supercell at one k-point, searched from several starting structures in PBEsol, corrected for its size, and set against HSE06's band edges", "program": "VASP 6.6.1, with our DFT code for the band edges and the permittivity, and pydefect 0.10.1 for the correction", "known_error": "Seven anion vacancies' levels were 0.6 eV from measured ones on average; formation energies were 0.5 eV off for Schottky and Frenkel pairs, nearly all in halides, and a like calculation of neutral oxygen vacancies was 0.8 eV off."}, "notes": ["The remaining notes are on the crystal's structure and ground state.", "The gap in r²SCAN is typically 20 to 30% too narrow, by our tests."], "caution": "Some of these results are doubtful; see the notes after them.", "values": {"host_band_gap_eV": 7.52, "stable_charges": [2, 0], "further_charges_may_be_stable": true, "transition_levels": [{"charges": "+2/0", "above_valence_band_eV": 3.75, "below_conduction_band_eV": 3.77}], "formation_energy_with_fermi_level_at_valence_band_top_eV": {"+2": -5.4, "+1": -1.39, "0": 2.1}, "formation_energy_with_fermi_level_in_mid_gap_eV": 2.1, "growth_for_these_energies": {"favours_the_defect": "most", "chemical_potentials_from_elements_at_0_K_eV": {"O": -4.29}, "in_equilibrium_with": ["solid CaB₂O₄ from the Materials Project", "solid B₆O from the Materials Project"]}, "opposite_growth": {"chemical_potentials_from_elements_at_0_K_eV": {"O": -1.1}, "in_equilibrium_with": ["O₂ gas at 1000 K and 1 bar"], "adds_to_formation_energy_eV": 3.19}, "capture_of_a_carrier": {"charge_before": 1, "captures": "hole", "zero_phonon_line_eV": 4.0, "relaxation_energy_eV": 2.45, "mean_phonon_energy_meV": 98, "huang_rhys_factor": 24.9, "classical_barrier_to_nonradiative_capture_eV": 0.25, "emission_peak_if_radiative_eV": 1.56, "emission_width_at_300_K_eV": 1.18}}, "structure": {"cell": {"a": 8.568, "b": 10.724, "c": 8.631, "beta": 111.31}, "sites": [["Ca", "4e", 0.0251, 0.0085, 0.2814], ["Ca", "4e", 0.4157, 0.1615, 0.6406], ["B", "4e", 0.0092, 0.2495, 0.9881], ["B", "4e", 0.196, 0.237, 0.3073], ["B", "4e", 0.24, 0.6157, 0.6212], ["B", "4e", 0.2852, 0.6554, 0.1006], ["B", "4e", 0.287, 0.0635, 0.9599], ["B", "4e", 0.4163, 0.08, 0.267], ["O", "4e", 0.0709, 0.1988, 0.1543], ["O", "4e", 0.0803, 0.6527, 0.6261], ["O", "4e", 0.1142, 0.6351, 0.0287], ["O", "4e", 0.1437, 0.195, 0.4448], ["O", "4e", 0.2199, 0.5506, 0.463], ["O", "4e", 0.2239, 0.1241, 0.8075], ["O", "4e", 0.326, 0.5352, 0.7647], ["O", "4e", 0.3458, 0.7264, 0.6376], ["O", "4e", 0.362, 0.1803, 0.3462], ["O", "4e", 0.3983, 0.5582, 0.1378], ["O", "4e", 0.3997, 0.1189, 0.0959]], "relaxed_in": "r²SCAN", "starting_structure": "a calculated one from the Materials Project"}, "ground_state": {"method": "r²SCAN", "program": "our DFT code", "energy_above_hull_meV_per_atom": 0, "magnetic_order": "none"}, "notes_on_the_results": {"notes": ["Charges from +2 to −2 were calculated, in a supercell of 76 atoms whose images lie 8.6 Å apart. There, at one mean-value k-point, away from Γ, VASP relaxed 16 defect structures with PBEsol, and then, with r²SCAN, the best at each charge that the defect held. A relaxation stops, often at its first step in the second functional, once it is predicted to gain under 4 meV more in the first or 8 meV in the second, and that gain is counted. One that runs out of steps may have up to 50 meV left. The size correction (after Kumagai and Oba) uses a static permittivity of 6.6 to 7.3 by axis. Of three sites it is on the one that is lowest at a charge of +2, by 1.06 and 2.04 eV in PBEsol. Its other charges were started only there, and on another site its levels may differ. Of the eleven sites that O has, only three were calculated.", "Aligned by the mean electrostatic potential, HSE06's valence-band top lies 0.86 eV below r²SCAN's, and its conduction-band bottom 0.35 eV above r²SCAN's, whose gap is 6.31 eV with the supercell's settings. Unless it is said below, a deep level stays put while those edges move, so its depth changes by that edge's shift.", "The level (+2/0) takes more than one electron at once (negative U), and there the charge +1 lies 0.25 eV higher.", "At a charge of +2, its 2 nearest B (at first 1.43 Å away) move about 0.45 Å outwards. At a charge of 0, its 2 nearest B (at first 1.43 Å away) move about 0.25 Å inwards. At a charge of −2, one B atom nearby moves 1.1 Å, and then has 2 O at 1.54 to 1.58 Å and 1 B at 1.77 Å.", "At a charge of +1 the defect can capture a hole from the valence-band top, which frees 4.00 eV. The atoms then move, by 2.3 amu^½ Å in mass-weighted distance, and give 2.45 eV to phonons, so the emission peaks at 1.56 eV. Of that relaxation, 0.53 eV is the correction for the cell's size, mostly for the ions' polarisation beyond it. The motion and its forces are only those within the cell. By the forces that set off that motion, the phonons' mean energy is 98 meV, and so the Huang–Rhys factor is 25. That makes the band 1.16 eV wide at half its height in the cold, and 1.18 eV at 300 K. The two states' parabolas cross 0.25 eV up, which is the classical barrier to capture without light. Any error in HSE06's gap passes into these energies. This capture is at the level (+2/+1), 4.00 eV above the valence-band top and 3.52 eV below the conduction-band bottom. That isn't among the levels above, since the state at a charge of +1 misses being stable by 0.25 eV where it comes nearest. In that state, with one unpaired electron and 51% of the atoms' spin on one B, its 2 nearest B (at first 1.43 Å away) move by up to 0.3 Å outwards. Stiff modes rule the phonons' mean energy, so the Huang–Rhys factor is a lower bound. The hole is taken from its band's edge, though by this method it first traps itself in this crystal, by 0.97 eV, which would lower the zero-phonon line by as much. In our tests in GaN, this method's emission peaks were 0.15 to 0.9 eV too low.", "At a charge of −2, but for the move of the conduction-band bottom to HSE06's, electrons are bound hardly more deeply than in the perfect crystal, if at all, and may lie on the host. So that charge isn't counted. Whether a charge more negative than 0 is stable isn't known, since that turns on an energy that this method can't give.", "These numbers aren't settled, and are only for information. With the Fermi level at the valence-band top, the formation energy came out at 8.25 eV at a charge of −1 and 13.74 eV at −2. Counted from the valence-band top, the runs put the level (0/−2) at 5.82 eV.", "O₂ is taken as no richer than at 1000 K and 1 bar, and all else is at 0 K. With the Fermi level less than 2.70 eV above the valence-band top its energy is below zero, so it would form until it had pushed the Fermi level back.", "Only the nearest neighbours are listed, so longer bonds may be left out. HSE06 often makes so wide a gap too narrow, by a few tenths of an eV or, in the widest, by over 2 eV, so levels may lie further from one edge or both than is given, and one just inside the true gap may be missed. The edges' error also passes into the formation energies of charged states, and of those with a shallow or localised carrier."]}, "run_times": {"this_property": ["Our DFT code, r²SCAN single point (76 atoms, 16 k-points): 23 s on 16 vCPUs (Intel Xeon).", "Our DFT code, HSE06 single point (76 atoms, 8 k-points): 2.4 min on 32 vCPUs (Intel Xeon).", "Our DFT code, r²SCAN single point with band energies (76 atoms, 36 k-points, bands at 4 k-points): 23 s on 16 vCPUs (Intel Xeon).", "Our DFT code, r²SCAN DFPT Γ-point phonons, permittivity and Born charges with their ground state (76 atoms, 16 k-points, further k-points of its own for the field's response): 12 min on 16 vCPUs (Intel Xeon).", "pydefect, finite-size charge corrections, 18 runs: 2 to 5 s each on 4 vCPUs (Intel Xeon), summing to 50 s.", "Its runs, timed or not, include those on the perfect crystal, and any on an element, but not those behind its hull of competing phases."]}}